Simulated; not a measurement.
{"formula": "SrYNiO4", "space_group": "I4mm", "property": "magnetocrystalline anisotropy and orbital moments", "method": {"name": "r²SCAN with spin–orbit coupling, by second variation with a local stand-in for r²SCAN's exchange–correlation kernel in the spins' response", "program": "dft", "known_error": "On 20 ferromagnetic metals in our tests, given their measured structures and orders, it had the measured easy direction for 15 and the anisotropy constant within a factor of two for 10, but another order can reverse its sign."}, "notes": ["These values belong to the calculated collinear order, which may well not be the real one, and another order would have others.", "The finest k-mesh has 4,096 points, with 58 empty bands and a smearing of 0.1 eV.", "The remaining notes are on the crystal's structure and ground state.", "r²SCAN+U can choose the wrong magnetic order, or give one to a crystal that really has none."], "caution": "The crystal's structure or ground state is in some doubt; see the notes after the results.", "structure": {"cell": {"a": 3.75, "c": 12.083}, "sites": [["Sr", "2a", 0, 0, 0], ["Y", "2a", 0, 0, 0.2801], ["Ni", "2a", 0, 0, 0.6404], ["O", "2a", 0, 0, 0.4653], ["O", "2a", 0, 0, 0.8047], ["O", "4b", 0, 0.5, 0.1548]], "relaxed_in": "r²SCAN+U (U = 2.4 eV on Ni)", "starting_structure": "a guess, made by putting other elements into another crystal's structure, and relaxing or resizing it with learned potentials"}, "values": {"anisotropy_constant_MJ_per_m3": null}, "ground_state": {"method": "r²SCAN+U", "program": "dft", "energy_above_hull_meV_per_atom": 51, "magnetic_order": "ferromagnetic", "kind_of_order_is_decided_in_this_method": false}, "notes_on_the_results": {"notes": ["None of the figures below is given as a value, since it is an oxide or a halide that comes out as a metal, which is often false and then spoils the anisotropy.", "Spin–orbit coupling is added to the collinear state by second variation. In r²SCAN the spin moments within atomic spheres are Ni 0.96 μB. This calculation leaves out the U, so its moments and gap differ from the ground state's. The net spin moment gives μ₀M = 0.14 T.", "The easy axis comes out as c. Spins at right angles to it, along a, cost 0.046 meV per magnetic atom more, so K = 0.086 MJ/m³, to within about 0.002 from the k-points and their smearing.", "Orbital moments within atomic spheres, in second variation, with the spins along c and then along a, and positive where parallel to the atom's spin: Ni 0.040 and 0.042 μB.", "The remaining notes are on the crystal's structure and ground state.", "The magnetic order is undecided, since the lowest states are too close to rank with confidence.", "The Ni ions lie on a symmetry axis and, by a rough count from the net moment, may have their d level partly filled, and no run started from a Jahn–Teller distortion that alternates from ion to ion. So r²SCAN+U could have missed a gap that needs such a distortion, or an order of the orbitals or charges.", "The crystal comes out as a metal with its U, which suits insulators: a U favours moments, and an order of charges or orbitals that would open a gap can be missed."]}, "run_times": {"this_property": ["r²SCAN single point with force-theorem magnetic anisotropy (7 atoms, 512 k-points, spin-polarised): 98 s on 4 vCPUs (Intel Xeon).", "r²SCAN single point with force-theorem magnetic anisotropy (7 atoms, 512 k-points, 4,096-point k-mesh for the non-self-consistent bands, spin-polarised): 2.0 min on 16 vCPUs (Intel Xeon).", "pymatgen, Ewald sums of magnetic dipoles: 2 s on 4 vCPUs (AMD EPYC).", "Together these used 38 vCPU-minutes."]}}